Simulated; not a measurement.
{"formula": "Cd(CH4N2S)2(SCN)2·2H2O", "space_group": "P-1", "property": "point defect", "of": {"defect": "N vacancy", "site": ["N", "2i", 0.3062, 0.1471, 0.0765]}, "method": {"name": "r²SCAN+rVV10 supercell at one k-point, searched from several starting structures in PBEsol, corrected for its size, and set against HSE06's band edges", "program": "VASP 6.6.1, with our DFT code for the band edges and the permittivity, and pydefect 0.10.1 for the correction", "known_error": "Seven anion vacancies' levels were 0.6 eV from measured ones on average; formation energies were 0.5 eV off for Schottky and Frenkel pairs, nearly all in halides, and a like calculation of neutral oxygen vacancies was 0.8 eV off."}, "notes": ["Charges from +3 to −3 were calculated, in a supercell of 116 atoms whose images lie 10.3 Å apart. There, at one mean-value k-point, away from Γ, VASP relaxed 18 defect structures with PBEsol, and then, with r²SCAN+rVV10, the best at each charge that the defect held. A relaxation stops, often at its first step in the second functional, once it is predicted to gain under 4 meV more in the first or 8 meV in the second, and that gain is counted. One that runs out of steps may have up to 50 meV left. The size correction (after Kumagai and Oba) uses a static permittivity of 4.7 to 6.5 by axis.", "The remaining notes are on the crystal's structure and ground state.", "The gap in r²SCAN+rVV10 is typically 20 to 30% too narrow, by our tests."], "caution": "Some of these results are doubtful; see the notes after them.", "structure": {"cell": {"a": 5.76, "b": 7.15, "c": 8.66, "alpha": 75.14, "beta": 77.95, "gamma": 89.74}, "sites": [["Cd", "1a", 0, 0, 0], ["C", "2i", 0.0767, 0.2039, 0.5646], ["C", "2i", 0.4949, 0.2272, 0.0258], ["O", "2i", 0.3088, 0.5721, 0.6831], ["N", "2i", 0.1527, 0.8458, 0.4002], ["N", "2i", 0.1701, 0.3281, 0.4224], ["N", "2i", 0.3062, 0.1471, 0.0765], ["H", "2i", 0.0651, 0.3797, 0.3423], ["H", "2i", 0.2255, 0.9452, 0.2947], ["H", "2i", 0.2567, 0.7861, 0.4793], ["H", "2i", 0.2858, 0.593, 0.7922], ["H", "2i", 0.3061, 0.4312, 0.6999], ["H", "2i", 0.3475, 0.3639, 0.39], ["S", "2i", 0.2424, 0.6621, 0.0414], ["S", "2i", 0.2591, 0.1133, 0.6981]], "relaxed_in": "r²SCAN+rVV10", "starting_structure": "a measured one from the Crystallography Open Database"}, "values": {"host_band_gap_eV": 4.73, "stable_charges": [1, 0, -1, -2, -3], "transition_levels": [{"charges": "+1/0", "above_valence_band_eV": 2.4, "below_conduction_band_eV": 2.33}, {"charges": "0/-1", "above_valence_band_eV": 2.69, "below_conduction_band_eV": 2.04}, {"charges": "-1/-2", "above_valence_band_eV": 3.3, "below_conduction_band_eV": 1.43}, {"charges": "-2/-3", "above_valence_band_eV": 3.68, "below_conduction_band_eV": 1.05}], "formation_energy_with_fermi_level_at_valence_band_top_eV": {"+1": -0.38, "0": 2.03, "-1": 4.72, "-2": 8.02, "-3": 11.7}, "formation_energy_with_fermi_level_in_mid_gap_eV": 1.99, "growth_for_these_energies": {"chemical_potentials_from_elements_at_0_K_eV": {"N": -0.02}, "in_equilibrium_with": ["the phases into which the crystal would decompose, in its place", "elemental C", "elemental S", "solid C₃H₆N₆", "solid (NH₄)₂S₅ from the Materials Project"]}, "unpaired_electrons": {"+1": 0, "0": 1, "-1": 0, "-2": 1, "-3": 0}, "capture_of_a_carrier": {"charge_before": 0, "captures": "hole", "zero_phonon_line_eV": 2.41, "relaxation_energy_eV": 0.87, "mean_phonon_energy_meV": 98, "huang_rhys_factor": null, "classical_barrier_to_nonradiative_capture_eV": 0.67, "emission_peak_if_radiative_eV": 1.53, "emission_width_at_300_K_eV": 0.71}}, "ground_state": {"method": "r²SCAN+rVV10", "program": "our DFT code", "energy_above_hull_meV_per_atom": 88, "magnetic_order": "none"}, "notes_on_the_results": {"notes": ["Aligned by the mean electrostatic potential, HSE06's valence-band top lies 0.42 eV below r²SCAN+rVV10's, and its conduction-band bottom 0.37 eV above r²SCAN+rVV10's, whose gap is 3.94 eV with the supercell's settings. Unless it is said below, a deep level stays put while those edges move, so its depth changes by that edge's shift.", "At a charge of +1, one S atom nearby moves 2.5 Å, into the empty site, and then has 1 C at 1.65 Å. At a charge of 0, with one unpaired electron and 59% of the atoms' spin on one C, one S atom nearby moves 2.5 Å, into the empty site, and then has 1 C at 1.72 Å. At a charge of −1, one H atom nearby moves 1.8 Å towards the site, and then has 1 C at 1.10 Å, while 3 other H atoms move 0.9 to 1.2 Å. At a charge of −2, with one unpaired electron and 83% of the atoms' spin on one C, one S and one N, one H atom nearby moves 2.2 Å towards the site, and then has 1 N at 1.02 Å, while one other H atom moves 1.5 Å towards the site. At a charge of −3, one H atom nearby moves 2.2 Å towards the site, and then has 1 N at 1.02 Å.", "By these energies the crystal can't form from H₂, N₂ and O₂ at 1000 K and 1 bar (−0.71 eV for H, −1.03 eV for N and −1.10 eV for O), so, of the growths that its competing phases allow, the one that needs the least of those gases is taken, whether or not it is the best. These energies put the crystal 86 meV per atom above its competing phases of other formulas, so it is taken as level with them, which narrows the chemical potentials' range or fixes them.", "At a charge of 0 the defect can capture a hole from the valence-band top, which frees 2.41 eV. The atoms then move, by 3.5 amu^½ Å in mass-weighted distance, and give 0.87 eV to phonons, so the emission peaks at 1.53 eV. Of that relaxation, 0.23 eV is the correction for the cell's size, mostly for the ions' polarisation beyond it. The motion and its forces are only those within the cell. By the forces that set off that motion, the phonons' mean energy is 98 meV, and so the Huang–Rhys factor is 8.9. That makes the band 0.69 eV wide at half its height in the cold, and 0.71 eV at 300 K. The two states' parabolas cross 0.67 eV up, which is the classical barrier to capture without light. Any error in HSE06's gap passes into these energies. Stiff modes rule the phonons' mean energy, and far softer ones the atoms' motion, so that Huang–Rhys factor can't be trusted. The hole is taken from its band's edge, though by this method it first traps itself in this crystal, by 0.56 eV, which would lower the zero-phonon line by as much. In our tests in GaN, this method's emission peaks were 0.15 to 0.9 eV too low.", "It didn't settle on every site, so a lower one may have been missed.", "With the Fermi level less than 0.38 eV above the valence-band top, or less than 0.83 eV below the conduction-band bottom, its energy is below zero, so it would form until it had pushed the Fermi level back. No growth is in equilibrium with so unstable a crystal. Its own atoms' chemical potentials are on average 0.09 eV higher than those that are used, and one element's may be many times that, which would shift the formation energies, but not the levels.", "The size correction reaches 2.3 eV, so the energy at a charge of −3 is less sure. Only the nearest neighbours are listed, so longer bonds may be left out. HSE06 often makes so wide a gap too narrow, by a few tenths of an eV or, in the widest, by over 2 eV, so levels may lie further from one edge or both than is given, and one just inside the true gap may be missed. The edges' error also passes into the formation energies of charged states, and of those with a shallow or localised carrier.", "The remaining notes are on the crystal's structure and ground state.", "Its volume ends 5% smaller than in the measured structure from which it began. The calculation leaves out thermal and zero-point expansion."]}, "run_times": {"this_property": ["Our DFT code, r²SCAN single point, 2 runs (29 atoms): 7 s (36 k-points) and 13 s (128 k-points) on 16 vCPUs (AMD EPYC).", "Our DFT code, r²SCAN single point with band energies, 4 runs (29 atoms, 36 k-points): from 8 s (bands at 45 k-points) to 11 s (bands at 71 k-points) on 16 vCPUs (AMD EPYC), summing to 38 s.", "Our DFT code, HSE06 single point with band energies (29 atoms, 18 k-points, bands at 5 k-points): 1.9 min on 16 vCPUs (AMD EPYC).", "Our DFT code, r²SCAN single point with band energies (29 atoms, 60 k-points, bands at 4 k-points): 8 s on 16 vCPUs (AMD EPYC).", "Our DFT code, r²SCAN DFPT Γ-point phonons, permittivity and Born charges with their ground state (29 atoms, 36 k-points, further k-points of its own for the field's response): 68 s on 16 vCPUs (AMD EPYC).", "pydefect, finite-size charge corrections, 26 runs: 2 to 4 s each on 4 vCPUs, summing to 70 s.", "Its runs, timed or not, include those on the perfect crystal, and any on an element, but not those behind its hull of competing phases."]}}